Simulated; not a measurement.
{"fragment": "CH2NC", "formula": "C2H2N", "face": "Ru(0001)", "about": "Part of a network of reactions for the thermal atomic layer deposition of Ru on itself. The slab was cut from the crystal at rev-vdW-DF2's lattice (a = 2.711, c = 4.276 Å), and is 6.4 Å thick, with its lowest 50% of atoms held. In rev-vdW-DF2's tests of this slab with Cl, CO and an adatom, a finer k-mesh than the energies' moved an energy of adsorption by up to 0.01 eV (0.5%), a wider cell (where the site was the same) by 0.01 eV (0.6%), and more held layers by 0.07 eV (3.3%), where the percentages are of those energies' mean size.", "method": "Plane-wave PAW DFT. rev-vdW-DF2 made the structures and vibrations, from starts that learned potentials proposed, and r²SCAN+rVV10, optB88-vdW and RPBE are single points on those structures. optB88-vdW is close kin to rev-vdW-DF2, so their agreement shows little, and RPBE has no dispersion, so it binds large fragments too weakly. A star marks what is adsorbed. Each fragment is alone in its cell on a clean face, where a film that grows is crowded and rough. Energies are electronic, with no zero-point energy unless they say so. The slab is Ru64, with its lowest 32 atoms held, in a cell of 1.02 nm² by 25 Å, with a dipole correction. Its k-mesh is 2×2 shifted for structures and 3×3 shifted for energies, which are extrapolated from a Gaussian smearing of 0.2 eV. Each energy had a search for lower electronic states. rev-vdW-DF2's also tested for a magnet, and the other methods have spin only where it found one. Free molecules and solids were relaxed in rev-vdW-DF2 too, in cells and meshes of their own, and each method has one cutoff for them and the slab. Atoms count as bonded within 1.22 times the sum of their covalent radii plus 0.1 Å, and hollows of different stacking aren't told apart. Wavenumbers are with the slab held still, so by the reduced mass the stretch of a bond to one of its atoms is too low, by up to about half where that atom is much the lighter.", "search": "The learned potential PET-MAD relaxed 112 starts, which were made by docking it at random sites. It then tried 64 changes to the lowest. Another learned potential relaxed 144 more starts. DFT relaxed 5 of the proposed structures.", "known_errors": ["Against 9 binding energies of H, O and small molecules on Ru, Rh and Ir, derived from measurements, the mean absolute error was 0.33 eV (29% of the mean size) in rev-vdW-DF2, 0.49 (43%) in r²SCAN+rVV10, 0.33 (29%) in optB88-vdW and 0.29 (25%) in RPBE. In rev-vdW-DF2, all of them were too strong. RPBE's error is mostly that of NH₃ and two alkanes, which it binds too weakly or not at all. In rev-vdW-DF2, 7 differences between them of over 0.2 eV (0.61 on average) were 25% off, and 100% had the right sign. So rev-vdW-DF2 missed our pass mark (0.2 eV and 25%, with differences under 50% off and 85% right in sign). Trends between faces are barely tested. No measured case had a halogen, a precursor or a large ligand, or was on Mo or a compound.", "A random 75 early fragments were searched again, about three times as hard and from another seed. In rev-vdW-DF2 that found a state over 0.1 eV lower (3% of a mean formation energy) in 6 of them, by at most 0.8 eV. The larger ones among them had had about 50 to 65 starts on PET-MAD, where later ones have 112."], "first_starts_that_became_something_else_on_PET-MAD": {"cyclo[CCH2N]*": 1, "CCH2N*": 1}, "formation_energy_eV": {"reaction": "2 CH4(g) + NH3(g) → CH2NC* + 4.5 H2(g)", "rev-vdW-DF2": 2.51, "r²SCAN+rVV10": 2.84, "optB88-vdW": 2.54, "RPBE": 3.49, "range": "0.98 eV, 34% of their mean size (0.33 eV without RPBE)", "signs": "agree"}, "in_rev-vdW-DF2": {"bonded": "C to 3 Ru; N to 1 Ru", "bonds_to_the_slab_Å": {"C1–Ru(s)": [2.0, 2.0, 2.12], "N2–Ru(s)": [2.11]}, "own_bonds_Å": {"C1–N2": 1.35, "N2–C3": 1.28, "C3–H4": 1.09, "C3–H5": 1.09}, "bader_charge_e": -0.49, "bader_charges_e": {"C1": -0.02, "N2": -1.26, "C3": 0.63, "H4": 0.07, "H5": 0.08}, "work_function_eV": {"clean": 5.3, "with_it": 4.53}, "d_band_centre_of_the_bonded_atoms_when_clean_eV": -1.46, "largest_move_of_a_slab_atom_Å": 0.13, "wavenumbers_cm-1": "87 130 295 305 334 438 534 677 886 1062 1142 1435 1602 3017 3138", "poses_and_their_eV_above_it_on_the_structures_mesh": [["C to 3 Ru; N to 1 Ru", 0.0], ["C to 3 Ru; N to 1 Ru; C to 1 Ru", 0.12], ["C to 3 Ru", 0.26], ["C to 3 Ru; N to 1 Ru; C to 1 Ru", 0.34]], "structure_Å": "C1 0.00 0.00 1.26; N2 -0.94 -0.55 2.07; C3 -1.15 -0.67 3.33; H4 -0.43 -0.26 4.05; H5 -2.04 -1.19 3.67; Ru(s) -0.09 1.61 0.08; Ru(s) 1.35 -0.88 0.07; Ru(s) -1.51 -0.87 0.07"}, "run_times": ["a search for a fragment's poses with the learned potential PET-MAD (69 atoms): 264 s on 16 vCPUs (AMD EPYC).", "relaxations with a learned potential, and not DFT (69 atoms): 10 s on one shared H100.", "rev-vdW-DF2 relaxation of a slab, 6 runs (64 to 69 atoms): 29 to 294 s each on 16 vCPUs (AMD EPYC).", "rev-vdW-DF2 single point on a slab, with a search for lower electronic states, 3 runs (64 to 69 atoms): 18 to 319 s each on 16 vCPUs (AMD EPYC).", "r²SCAN+rVV10 single point on a slab, with a search for lower electronic states, 2 runs (64 to 69 atoms): 115 to 225 s each on 16 vCPUs (AMD EPYC).", "optB88-vdW single point on a slab, with a search for lower electronic states, 2 runs (64 to 69 atoms): 35 to 59 s each on 16 vCPUs (AMD EPYC).", "RPBE single point on a slab, with a search for lower electronic states, 2 runs (64 to 69 atoms): 31 to 64 s each on 16 vCPUs (AMD EPYC, Intel Xeon).", "rev-vdW-DF2 force constants of an adsorbate by finite differences in the DFT code (69 atoms): 475 s on 16 vCPUs (AMD EPYC)."]}